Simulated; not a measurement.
{"formula": "MnPaAsO6", "space_group": "P-31c", "property": "magnetic ground state among collinear orders", "method": {"name": "r²SCAN+U (U = 1.7 eV on Mn)", "program": "dft", "known_error": "On oxides and halides with a U in our tests, it told rightly whether a magnet has a net moment or is an antiferromagnet in 158 of 184, missed measured ordered moments by 0.3 μB on average, and gave an order to 10 of 11 that really have none."}, "notes": ["The moments are spins alone, and a site's is that within a sphere whose radius is about 0.4 of its atom's shortest bond.", "The values with spin–orbit coupling rest on a further run, with no atom moved and the spins started along c. All the others leave it out.", "Few compounds of Pa have been made, so a missing competing phase is likelier than usual.", "In our tests on oxides of divalent Mn or Ni, the gap in r²SCAN with a U was mostly too narrow, by up to 1.8 eV."], "caution": "Some of these results are doubtful; see the notes after them.", "structure": {"cell": {"a": 5.351, "c": 8.886}, "sites": [["Mn", "2b", 0, 0, 0], ["Pa", "2c", "1/3", "2/3", 0.25], ["As", "2d", "2/3", "1/3", 0.25], ["O", "12i", 0.0484, 0.3779, 0.6343]], "relaxed_in": "r²SCAN+U (U = 1.7 eV on Mn)", "starting_structure": "a calculated one from the Alexandria database"}, "values": {"magnetic_order": "antiferromagnetic", "kind_of_order_is_decided_in_this_method": true, "net_moment_μB_per_formula_unit": 0.0, "site_moments_μB": {"Mn": [4.34, -4.34]}, "with_spin_orbit": {"sizes_of_spin_moments_μB": {"Mn": 4.34}}, "without_it_on_the_same_k_points": {"sizes_of_spin_moments_μB": {"Mn": 4.34}}, "list_of_orders": [{"order": "the ground state's order (spins opposed in all of the Mn–Mn pairs at 4.44 Å and none at 5.35 Å)", "energy_meV_per_magnetic_atom": -3.6}, {"order": "spins opposed in all of the Mn–Mn pairs at 4.44 Å and 2/3 at 5.35 Å", "energy_meV_per_magnetic_atom": -2.6}, {"order": "spins opposed in half of the Mn–Mn pairs at 4.44 Å and 2/3 at 5.35 Å", "energy_meV_per_magnetic_atom": -2.5}, {"order": "spins opposed in none of the Mn–Mn pairs at 4.44 Å and 2/3 at 5.35 Å", "energy_meV_per_magnetic_atom": -2.4}, {"order": "parallel spins", "energy_meV_per_magnetic_atom": 0}]}, "ground_state": {"method": "r²SCAN+U", "program": "dft", "energy_above_hull_meV_per_atom": 198}, "notes_on_the_results": {"notes": ["By their coarse meshes of k-points, the list's energies can be several meV off.", "Spins are opposed in all of the Mn–Mn pairs at 4.44 Å and in none at 5.35 Å. The spins form alternating (001) layers, 4.4 Å apart.", "This is the lowest state found from seven collinear starts. The list's distances and energies, per Mn, are from rougher runs with fewer k-points, on the structure relaxed from parallel spins. With the full k-points, and relaxed only where that promised a gain, this state lies 3.6 meV per Mn below parallel spins. Relaxing this order promised next to no gain, so its structure is the one to which the parallel start relaxed. The list leaves out further states, from −1.8 up."]}}